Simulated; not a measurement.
{"formula": "Li6CuF8", "space_group": "I4/mmm", "property": "electric field gradients and quadrupole couplings", "method": {"name": "r²SCAN+U (U = 3 eV on Cu)", "program": "dft", "known_error": "In our tests on 74 crystals, none a known magnet or with a U, 83 quadrupole couplings lay typically 10% from the measured ones, but small ones can be far off, and in four salts with nearly degenerate d orbitals Fe's Mössbauer splittings were mostly 1.6 to 3 times too large."}, "notes": ["The gradients are for atoms at rest. Vzz is the tensor's principal value of largest size. A coupling is the size of eQVzz/h, for the isotope's tabulated quadrupole moment Q (Stone, IAEA, INDC(NDS)-0833, 2021). A site's number counts its element's sites in the structure's order.", "The gradients are those of the magnetic state, whose order, uneven filling of the orbitals or slight distortion can give a site a gradient or an asymmetry that the structure's symmetry forbids. Where it makes a site's atoms differ, the largest is given. An NQR line leaves out the hyperfine field of that order, which would split it.", "The remaining notes are on the crystal's structure and ground state.", "In our tests on five chlorides and bromides, the gap in r²SCAN with a U was up to 1.5 eV too narrow. We have tested no fluoride, whose gap may be several eV too narrow.", "r²SCAN+U can choose the wrong magnetic order, or give one to a crystal that really has none.", "With a U, an order of the d orbitals can distort a crystal far more than it really does."], "caution": "The crystal's structure or ground state is in some doubt; see the notes after the results.", "structure": {"cell": {"a": 5.821, "c": 7.973}, "sites": [["Li", "4c", 0, 0.5, 0], ["Li", "8f", 0.25, 0.25, 0.25], ["Cu", "2a", 0, 0, 0], ["F", "4d", 0, 0.5, 0.25], ["F", "4e", 0, 0, 0.2362], ["F", "8h", 0.2469, 0.2469, 0]], "relaxed_in": "r²SCAN+U (U = 3 eV on Cu)", "starting_structure": "a calculated one from the Materials Project"}, "values": {"sites": {"Li1": {"Vzz_1e21_V_per_m2": 0.066, "asymmetry": 0.21, "isotope": "7Li", "quadrupole_coupling_size_MHz": 0.064, "highest_NQR_line_MHz": 0.032}, "Li2": {"Vzz_1e21_V_per_m2": -0.083, "asymmetry": 0.79, "isotope": "7Li", "quadrupole_coupling_size_MHz": 0.08, "highest_NQR_line_MHz": 0.044}, "Cu": {"Vzz_1e21_V_per_m2": 29.8, "asymmetry": 0.0, "Vzz_axis": "along c (towards a neighbouring F)", "isotope": "63Cu", "quadrupole_coupling_size_MHz": 159, "highest_NQR_line_MHz": 79.4}, "F1": {"Vzz_1e21_V_per_m2": -0.3, "asymmetry": 0.0}, "F2": {"Vzz_1e21_V_per_m2": 5.54, "asymmetry": 0.0}, "F3": {"Vzz_1e21_V_per_m2": 1.79, "asymmetry": 0.11}}}, "ground_state": {"method": "r²SCAN+U", "program": "dft", "energy_above_hull_meV_per_atom": 39, "magnetic_order": "antiferromagnetic"}, "notes_on_the_results": {"notes": ["By Löwdin's projections, Cu's d orbitals hold 9.18 electrons, and dxy + dx²−y² − (dxz + dyz)/2 − dz² is +0.79, with z along the axis of Vzz. These counts move charge from anions to cations, so they compare only between sites with like neighbours, and to about 0.03 electron. A positive imbalance makes Vzz more positive, but uneven p orbitals, which aren't counted, often outweigh it.", "The remaining notes are on the crystal's structure and ground state.", "The crystal's relaxation began in space group Fm-3m with 15 atoms in the primitive cell, and didn't keep that symmetry.", "The electrons with a U may settle in several states, and this is the lowest that a search found in this cell."]}, "run_times": {"this_property": ["r²SCAN+U single point with electric field gradients (30 atoms, 150 k-points, spin-polarised): 25 s on 16 vCPUs (Intel Xeon).", "r²SCAN+U single point (30 atoms, 150 k-points, spin-polarised): 31 s on 16 vCPUs (Intel Xeon).", "Together these used 15 vCPU-minutes."]}}